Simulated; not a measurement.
{"formula": "Mn2NiN", "space_group": "P6_3/mmc", "property": "magnetic ground state among collinear orders", "method": {"name": "r²SCAN", "program": "dft", "known_error": "On metals of V to Ni other than oxides and halides in our tests, it told rightly whether a magnet has a net moment or is an antiferromagnet in 82 of 96, made strong magnets' net moments 14% too large on average, and gave moments to 13 of 22 that have no magnetic order. Its competing phases and elements may have used any of our builds. Put on one zero, their energies agreed within 0.13 meV per atom in nine of ten, but about one magnetic run in fifty ended in another state."}, "notes": ["The moments are spins alone, and a site's is that within a sphere whose radius is about 0.4 of its atom's shortest bond.", "Plain r²SCAN's moments in the antiferromagnetic metals that we tested were about right where the measured ones are large, but 1 to 2 μB too high where those are about 2 μB or less. Plain r²SCAN also gives moments, small or large, to many metals that have no magnetic order.", "r²SCAN's large moments on Mn made several metals' volumes over 5% too large in our tests."], "caution": "Some of these results are doubtful; see the notes after them.", "structure": {"cell": {"a": 2.82, "c": 12.559}, "sites": [["Mn", "4f", "1/3", "2/3", 0.5957], ["Ni", "2c", "1/3", "2/3", 0.25], ["N", "2a", 0, 0, 0]], "relaxed_in": "r²SCAN", "starting_structure": "a calculated one from the Open Quantum Materials Database"}, "values": {"magnetic_order": "antiferromagnetic", "kind_of_order_is_decided_in_this_method": true, "net_moment_μB_per_formula_unit": 0.0, "site_moments_μB": {"Mn": [3.1, -3.1], "Ni": [0.44, -0.44], "N": [0.06, -0.06]}, "list_of_orders": [{"order": "the ground state's order (spins opposed in 2/3 of the Mn–Mn pairs at 2.80 Å, 2/3 at 2.87 Å, none at 3.84 Å and none at 4.01 Å)", "energy_meV_per_magnetic_atom": -103}, {"order": "spins opposed in 2/3 of the Mn–Mn pairs at 2.80 Å, 2/3 at 2.87 Å, all at 3.84 Å and none at 4.01 Å", "energy_meV_per_magnetic_atom": -26}, {"order": "spins opposed in 2/3 of the Mn–Mn pairs at 2.80 Å, 1/3 at 2.87 Å, none at 3.84 Å and all at 4.01 Å", "energy_meV_per_magnetic_atom": -17.9}, {"order": "parallel spins", "energy_meV_per_magnetic_atom": 0}]}, "ground_state": {"method": "r²SCAN", "program": "dft", "energy_above_hull_meV_per_atom": 127}, "notes_on_the_results": {"notes": ["By their coarse meshes of k-points, the list's energies can be several meV off.", "Spins are opposed in 2/3 of the Mn–Mn pairs at 2.82 Å and in 2/3 at 2.90 Å. The spins form alternating (110) layers, 1.4 Å apart. The pairs that N bridges at over 140° are Mn–N–Mn at 4.05 Å (180°), all parallel.", "This is the lowest state found from 11 collinear starts. The list's distances and energies, per Mn, are from rougher runs with fewer k-points, on the structure relaxed from parallel spins. With the two compared states relaxed and with the full k-points, this state lies 117 meV per Mn below parallel spins. The list leaves out further states, from +31 up.", "In its magnetic order, a distortion strains the crystal by up to 0.5% and shifts atoms by up to 0.06 Å, which is averaged out in the structure that is given. Before that averaging, Mn has 3 N (1 at 2.00 and 2 at 2.03 Å)."]}}